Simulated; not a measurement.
{"title": "A matched pair for the selective deposition of HfO₂: Hf(MeCp)₂Me(OMe), with no inhibitor, on oxidised Mo and on SiO₂", "precursor": "Hf(MeCp)₂Me(OMe) [methoxo(methyl)bis(methylcyclopentadienyl)hafnium]", "series": ["Selective deposition: Hf(MeCp)₂Me(OMe) [methoxo(methyl)bis(methylcyclopentadienyl)hafnium], with no inhibitor, on two surfaces. The first is each member in turn, and the second is amorphous SiO₂ with 4.1 OH per nm²", "Selective deposition: each precursor, with no inhibitor, on two surfaces. The first is amorphous MoO₃ with 4.1 OH per nm² (a model of molybdenum's native oxide), and the second is amorphous SiO₂ with 4.1 OH per nm²"], "method": "Plane-wave PAW DFT, on periodic slabs. Learned potentials quenched any glass and proposed the poses and paths, and r²SCAN+rVV10 refined the lowest, so it gives the structures, bond lengths and charges. The other functionals' energies are single points on those structures, with hybrids only where the slab has a gap. A lower pose or path may exist, and only a few sorts of first reaction were searched.", "known_errors": "Such calculations failed our test of whether they predict a measured selectivity. A kinetic rule, which we fixed beforehand, turned their energies into a call of growth on one surface, on the other, or with no selectivity. It was right for 22 of 50 published cases (44%), where always saying “no selectivity” is right for 25. Of the 25 selective cases it got 6 and had 3 backwards, and it called 9 of the other 25 selective. Where all the functionals agreed it was right for 19 of 38. On 24 further cases it got 11, as does that same guess. This tests the slabs, the energies and that rule together, and says nothing of any one energy's accuracy. The simpler comparisons of rates that are given here weren't tested themselves, and neither they nor the methods' agreement should be read as a forecast of whether or where a film grows. Each surface is one small, ideal patch, which is taken to stay as it is. A rate is that of the most reactive site that was found, however scarce, so a face with few such sites can seem as reactive as one with many. Steps, grain boundaries, dirt, later reactions, the precursor's decomposition in the gas and the growth of nuclei are left out, so a ratio of first steps' rates isn't a film's selectivity. This method's transition states missed our check against measurements: r²SCAN+rVV10 put 18 of 19, mostly of small molecules on silicon and metals, lower against the gas than experiments do, and was off by 0.38 eV on average (76% of their mean size, or 3.7 decades in a rate at 250 °C), and rev-vdW-DF2 by 0.30 eV (59%). A second check judged r²SCAN+rVV10's mean errors by pass marks that we fixed beforehand. Its measurements are mostly of small molecules, and its desorptions mostly of weakly bound ones, near 200 K. The 55 free-energy barriers to desorption from metals were 22% off, mostly too high, which passes, but is no better than guessing one value for all (rev-vdW-DF2 was 30% off, mostly too low, and misses). Without Au and Ag r²SCAN+rVV10's error is 32%, which would miss. The 31 on bare oxides and graphite were 18% off, which passes (rev-vdW-DF2 was 29% off, and misses). The 20 prefactors of desorption were 1.5 decades off, mostly too high, which only just passes, but is no better than guessing one value for all. The 16 free-energy barriers to a first reaction on metals were 26% off, mostly too low, which misses (rev-vdW-DF2 was 26% off, mostly too low, and misses). The 14 free-energy barriers to a layer's decomposition on metals were 51% off, mostly too high, which misses, and is no better than guessing one value for all (rev-vdW-DF2 was 50% off, and misses). The worst was four times too high, in a perfect layer that left its fragments no free site, and 3 more layers gave no value. The 10 chances that a precursor reacts at a collision were 4.2 decades off, too high in 8, which misses, and is no better than guessing one value for all (rev-vdW-DF2 was 4.0 decades off, too high in 8, and misses). About half of those references are our estimates from the dose that saturates a face, whereas the calculation is for its best site. The 12 chances that H₂ or CH₄ reacts at a collision with a metal were 1.6 decades off, too high in 12, which passes (rev-vdW-DF2 was 1.0 decades off, too high in 10, and passes). The 43 full layers' densities were 27% off, which misses. On metals the outcome was right for 42 of 43 molecules that react on heating, and 18 of 27 that leave whole, which misses. Another 5 of its slowest cases hadn't ended. No rate was checked for a precursor of Mo, Ru or Hf, on a native oxide, or for any precursor on a layer. The SiO₂ slab isn't in its lowest form. The values here count from the slab as it was prepared, unless they say otherwise.", "definitions": "Energies are electronic ones, in eV, with no zero-point term. A binding energy, a top and a reaction energy count from the surface and the molecule apart, and are negative where they lie lower. A reaction's top is its highest saddle, or what stands in for one, and its products may lie higher still. Its barrier is that top above the whole molecule's bound state, as it's given. No barrier was searched between that state and the gas or a path's start, so the desorption barrier is taken as the binding's size. A reaction's values are those of the site where its path was followed, and its product may lie lower at another. A table of the fastest reaction's rates takes each method's own fastest at each temperature. A star marks what is bound to the surface, and ·H a molecule or ligand that has taken up a hydrogen.", "rates": {"about": "Rates are by transition-state theory, from each named method's energies on r²SCAN+rVV10's structures, with a value for each temperature. The spread is the range of the methods' logarithms. rev-vdW-DF2 and optB88-vdW are close kin, so their agreement shows little. Gases are ideal, with their translation, rigid rotation, symmetry number and spin. Calculated vibrations are r²SCAN+rVV10's harmonic ones, of the whole molecule and of the surface's light atoms that it engages. A small imaginary one counts as real, and any under 50 cm⁻¹ is raised to that. Estimated vibrations come from a rule of ours, which turns a gas's rigid motions into soft vibrations and is fitted to calculated ones, so their prefactors are only typical ones. On 919 calculated states, most of them outside that fit, it misses the free energy's thermal part by 12% on average (about 13-fold in a rate at 280 °C), and by far more with bulky ligands, so it's shifted to match a like calculated state where there is one. Every site is taken to cover 0.2 nm², to match the calculated one, to ignore its neighbours and to trap each molecule that strikes it while it's empty. Desorption follows from that by detailed balance. “At once” marks a constant over kT/h, about 10¹³ s⁻¹, where this theory fails and no spread is given. A reaction's rate is how fast an unreacted site is converted for good, if that were its only reaction. A product can fall back until its by-product leaves, or until a further step uses it up, which is assumed to take a second. Only the time that a site spends unreacted is counted, so a rate can exceed that step's. The rate includes the wait for a molecule, so it can't exceed the collisions, and methods that all reach that limit may still differ on the barrier. Tunnelling, other conformers and a weakly bound molecule's free gliding are left out, so the spread isn't the whole error. These are single steps on an ideal face, and not rates of growth.", "celsius": [150, 250, 350], "pressures_Pa": {"precursor": 10}}, "surfaces": {"oxidised Mo": {"is": "amorphous MoO₃ with 4.1 OH per nm² (a model of molybdenum's native oxide)", "note": "This is one patch of 1.5 nm² of one glass, whose sites differ from each other and from other patches'. It has a hollow about 5 Å deep. All of its Mo is Mo(VI), where a real native oxide has lower oxides and the metal beneath it, which can take or give electrons.", "slab's_band_edges_from_the_vacuum_eV": {"r²SCAN+rVV10": {"highest_filled": -8.36, "lowest_empty": -6.07}, "HSE06-D3(BJ)": {"highest_filled": -9.15, "lowest_empty": -5.84}}}, "SiO₂": {"is": "amorphous SiO₂ with 4.1 OH per nm²", "note": "This is one patch of 1.5 nm² of one glass, whose sites differ from each other and from other patches'. It has strained small rings, and hollows about 5 Å deep.", "its_form_here": "These are the values of another form of the surface, 0.02 eV below the prepared one in r²SCAN+rVV10, to which it relaxed once a molecule was taken off.", "slab's_band_edges_from_the_vacuum_eV": {"r²SCAN+rVV10": {"highest_filled": -7.93, "lowest_empty": -1.73}, "HSE06-D3(BJ)": {"highest_filled": -8.87, "lowest_empty": -1.54}}}}, "precursor_on_the_clean_surfaces": {"oxidised Mo": {"cell": "1.46 nm², 105 atoms before the gas, 1×1 k-points and 540 eV", "doubts": ["Some of these results are doubtful; see the notes after them."], "whole_molecule": {"held_by": "its charge, as an ion, with no bond or hydrogen bond, going by distances", "shortest_distances_Å": {"its H to the face's O": 2.3}, "bader_charge_of_the_bound_molecule_e": 0.74, "binding_energy_eV": {"r²SCAN+rVV10": -1.22, "rev-vdW-DF2": -1.03, "optB88-vdW": -1.49, "HSE06-D3(BJ)": -1.16, "spread": "0.46 eV (38%)"}, "vibrations": "calculated", "desorption": {"log10_prefactor_per_second_at_250_C": 18.9, "log10_rate_constant_per_second": {"r²SCAN+rVV10": [5.6, 8.1, 9.9], "rev-vdW-DF2": [7.9, 10.0, 11.4], "optB88-vdW": [2.3, 5.5, 7.7], "HSE06-D3(BJ)": [6.3, 8.8, 10.4], "spread": [5.6, 4.5, 3.7]}}}, "fastest_reaction_by_r²SCAN+rVV10_at_250_C": {"equation": "O–H* + Hf(MeCp)₂Me(OMe) → O–Hf(MeCp)₂Me* + MeOH", "doubts": ["Some of these results are doubtful; see the notes after them."], "sort": "exchange of its OMe with the face's O–H", "lengths_at_its_top_Å": {"O–H, parting": 1.14, "H–O, forming": 1.29, "Hf–O, forming": 2.11}, "barrier_eV": {"r²SCAN+rVV10": 0.26, "rev-vdW-DF2": 0.2, "optB88-vdW": 0.34, "HSE06-D3(BJ)": 0.33, "spread": "0.14 eV (54%)"}, "top_eV": {"r²SCAN+rVV10": -0.96, "rev-vdW-DF2": -0.83, "optB88-vdW": -1.15, "HSE06-D3(BJ)": -0.83, "spread": "0.32 eV (33%)"}, "reaction_energy_with_the_by_product_in_the_gas_eV": {"r²SCAN+rVV10": -1.11, "rev-vdW-DF2": -0.93, "optB88-vdW": -1.21, "HSE06-D3(BJ)": -1.36, "spread": "0.43 eV (39%)"}, "vibrations": "calculated and estimated", "log10_prefactor_per_second_at_250_C": 11.1, "notes_on_the_results": {"doubts": ["A constrained structure stands in for its transition state, so its rate is rough."]}}, "log10_rate_of_the_fastest_reaction_per_site_per_second": {"r²SCAN+rVV10": [4.1, 4.0, 3.2], "rev-vdW-DF2": [4.1, 3.3, 2.2], "optB88-vdW": [4.1, 4.1, 4.0], "HSE06-D3(BJ)": [4.1, 3.2, 2.2], "spread": [0.0, 0.9, 1.8]}, "other_reactions": [{"equation": "O–H* + Hf(MeCp)₂Me(OMe) → O–Hf(MeCp)₂(OMe)* + CH₄", "no_result": "DFT followed it, but its top, its product or its rate was unsound, so its values are left out. As calculated it wasn't clearly faster than those that are given, though it might be."}, {"equation": "Hf(MeCp)₂Me(OMe) → Hf(MeCp)₂(OMe)* + Me*", "r²SCAN+rVV10": {"reaction_energy_eV": -2.03}, "notes_on_the_results": {"doubts": ["No path was found."]}}], "notes_on_the_results": {"doubts": ["In r²SCAN+rVV10 both the bound molecule and the face have gained spin, so an electron has probably moved between them, and the binding includes that.", "The bound molecule is an ion, with a Bader charge of +0.7 e and no bond to the face.", "The search for poses also met a reacted state (Hf(MeCp)₂Me(OMe) → HfC₁₃H₁₇O* + CH₃*) at about -2.5 eV in r²SCAN+rVV10, below the bound molecule and every product on the surface that is given. No path to it is given, so the molecule may be held more firmly than these values and rates suggest.", "D3's coefficients for Mo switch near these structures, by a step of about 0.18 eV for each such atom, so HSE06-D3(BJ)'s values are less sure."]}}, "SiO₂": {"cell": "1.45 nm², 101 atoms before the gas, 1×1 k-points and 540 eV", "whole_molecule": {"held_by": "1 hydrogen bond between its O and the face's H", "shortest_distances_Å": {"its O to the face's H": 1.56}, "its_most_stretched_bond": "Hf–O, by 4%", "bader_charge_of_the_bound_molecule_e": 0.09, "binding_energy_eV": {"r²SCAN+rVV10": -1.55, "rev-vdW-DF2": -1.45, "optB88-vdW": -1.84, "HSE06-D3(BJ)": -1.7, "ωB97M-V": -1.61, "spread": "0.39 eV (25%)"}, "vibrations": "calculated", "desorption": {"log10_prefactor_per_second_at_250_C": 20.0, "log10_rate_constant_per_second": {"r²SCAN+rVV10": [2.6, 6.0, 8.2], "rev-vdW-DF2": [3.8, 6.9, 9.0], "optB88-vdW": [-0.9, 3.1, 5.8], "HSE06-D3(BJ)": [0.8, 4.5, 6.9], "ωB97M-V": [1.9, 5.4, 7.7], "spread": [4.7, 3.8, 3.2]}}}, "fastest_reaction_by_r²SCAN+rVV10_at_250_C": {"equation": "O–H* + Hf(MeCp)₂Me(OMe) → O–Hf(MeCp)₂(OMe)* + CH₄", "doubts": ["Some of these results are doubtful; see the notes after them."], "sort": "exchange of its Me with the face's O–H", "lengths_at_its_top_Å": {"O–H, parting": 1.29, "Hf–C, parting": 2.41, "H–C, forming": 1.38, "Hf–O, forming": 3.57}, "barrier_eV": {"r²SCAN+rVV10": 0.81, "rev-vdW-DF2": 0.73, "optB88-vdW": 0.78, "HSE06-D3(BJ)": 0.91, "ωB97M-V": 1.0, "spread": "0.27 eV (33%)"}, "top_eV": {"r²SCAN+rVV10": -0.73, "rev-vdW-DF2": -0.72, "optB88-vdW": -1.06, "HSE06-D3(BJ)": -0.8, "ωB97M-V": -0.61, "spread": "0.45 eV (62%)"}, "reaction_energy_with_the_by_product_in_the_gas_eV": {"r²SCAN+rVV10": -2.88, "rev-vdW-DF2": -2.74, "optB88-vdW": -3.15, "HSE06-D3(BJ)": -2.94, "ωB97M-V": -2.95, "spread": "0.41 eV (14%)"}, "desorption_barrier_of_the_by_product_eV": "The products lie under 0.1 eV higher apart than where the path ended, which may be a strained state.", "vibrations": "calculated and estimated", "log10_prefactor_per_second_at_250_C": 12.4, "notes_on_the_results": {"doubts": ["Another proposed path, which might be lower, came to nothing in DFT."]}}, "log10_rate_of_the_fastest_reaction_per_site_per_second": {"r²SCAN+rVV10": [3.4, 3.3, 2.2], "rev-vdW-DF2": [3.9, 3.1, 2.1], "optB88-vdW": [3.7, 4.1, 4.0], "HSE06-D3(BJ)": [2.4, 3.6, 2.7], "ωB97M-V": [2.5, 2.9, 1.7], "spread": [1.5, 1.2, 2.3]}, "other_reactions": [{"equation": "O–H* + Hf(MeCp)₂Me(OMe) → O–Hf(MeCp)₂Me* + MeOH", "r²SCAN+rVV10": {"top_eV": -0.81, "reaction_energy_with_the_by_product_in_the_gas_eV": -1.07}}]}}, "comparison": {"about": "These are calculated steps on ideal slabs, and no forecast of whether or where a film grows, even where the methods agree. A rule that we built on such steps called 22 of 50 published cases of selective deposition rightly (44%), where always saying “no selectivity” gets 25. What follows comes from the same states as the rates above. The precursor's uptake is how often an empty site gains it for at least a second. Where the bound molecule stays that long, every collision is assumed to count, less any that a calculated saddle before that state turns back. Otherwise it's the collisions times the chance of its likeliest reaction that leaves its central atom there. It has a range where a product can fall back or carry that atom off, or where the whole molecule, if it ignored its neighbours, would fill most sites but leaves within a second, as the further step that uses that state up takes a second or no time. Where r²SCAN+rVV10 has a by-product leave within that second, its calculated exit is the further step, and gives no range.", "log10_of_the_precursor's_uptake_on_oxidised Mo_over_that_on_SiO₂": {"r²SCAN+rVV10": [0.1, 0.7, 1.0], "rev-vdW-DF2": [0.0, 0.1, 0.1], "optB88-vdW": [0.0, 0.0, 0.0], "HSE06-D3(BJ)": [0.0, -0.5, -0.6], "spread": [0.1, 1.2, 1.6]}, "at_250_C": "By r²SCAN+rVV10, on oxidised Mo the precursor is taken up by reacting (O–H* + Hf(MeCp)₂Me(OMe) → O–Hf(MeCp)₂Me* + MeOH), at very roughly 10^4 s⁻¹. On oxidised Mo the top is no saddle, so the rate is rough. On SiO₂ the precursor is taken up by reacting (O–H* + Hf(MeCp)₂Me(OMe) → O–Hf(MeCp)₂(OMe)* + CH₄), at about 10^3 s⁻¹. Its calculated uptake is within tenfold on the two by all 4 methods. It's over 1 s⁻¹ on both by all 4 methods."}, "run_times": {"about": "Measured hours of all the calculations that this pair draws on, most of which other records share. A card is a GPU.", "programs": ["dft", "dft", "PET-MAD-S 1.6.0", "simple-dftd3 1.7"], "r²SCAN+rVV10": {"core_hours": 884.69}, "rev-vdW-DF2": {"core_hours": 17.82}, "optB88-vdW": {"core_hours": 19.14}, "HSE06-D3(BJ)": {"core_hours": 51.46, "card_hours": 0.06}, "ωB97M-V": {"core_hours": 0.22, "card_hours": 0.12}, "searches, and other runs": {"core_hours": 215.44, "card_hours": 0.22}}}